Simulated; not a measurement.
{"formula": "TiNbMn2", "space_group": "P4/mmm", "property": "electric field gradients and quadrupole couplings", "method": {"name": "r²SCAN", "program": "dft", "known_error": "In our tests on 74 crystals, none a known magnet or with a U, 83 quadrupole couplings lay typically 10% from the measured ones, but small ones can be far off, and in four salts with nearly degenerate d orbitals Fe's Mössbauer splittings were mostly 1.6 to 3 times too large."}, "notes": ["The gradients are for atoms at rest. Vzz is the tensor's principal value of largest size. A coupling is the size of eQVzz/h, for the isotope's tabulated quadrupole moment Q (Stone, IAEA, INDC(NDS)-0833, 2021).", "The gradients are those of the magnetic state, whose order, uneven filling of the orbitals or slight distortion can give a site a gradient or an asymmetry that the structure's symmetry forbids. Where it makes a site's atoms differ, the largest is given. An NQR line leaves out the hyperfine field of that order, which would split it.", "The remaining notes are on the crystal's structure and ground state.", "r²SCAN can give a metal moments that are too large, or that the real one lacks, and can choose the wrong order."], "caution": "Some of these results are doubtful; see the notes after them.", "structure": {"cell": {"a": 3.02, "c": 6.022}, "sites": [["Ti", "1a", 0, 0, 0], ["Nb", "1b", 0, 0, 0.5], ["Mn", "2h", 0.5, 0.5, 0.2487]], "relaxed_in": "r²SCAN", "starting_structure": "a calculated one from the Open Quantum Materials Database"}, "values": {"sites": {"Ti": {"Vzz_1e21_V_per_m2": -0.29, "asymmetry": 0.0, "isotope": "49Ti", "quadrupole_coupling_size_MHz": 1.71, "highest_NQR_line_MHz": 0.367}, "Nb": {"Vzz_1e21_V_per_m2": 0.29, "asymmetry": 0.0, "Vzz_axis": "along c", "isotope": "93Nb", "quadrupole_coupling_size_MHz": 2.25, "highest_NQR_line_MHz": 0.376}, "Mn": {"Vzz_1e21_V_per_m2": -0.15, "asymmetry": 0.0, "isotope": "55Mn", "quadrupole_coupling_size_MHz": 1.22, "highest_NQR_line_MHz": 0.367}}}, "ground_state": {"method": "r²SCAN", "program": "dft", "energy_above_hull_meV_per_atom": 50, "magnetic_order": "ferrimagnetic"}, "notes_on_the_results": {"notes": ["At Nb, a coarser mesh of k-points changes the gradient by 14%.", "By Löwdin's projections, Nb's d orbitals hold 4.45 electrons, and dxy + dx²−y² − (dxz + dyz)/2 − dz² is +0.01, with z along the axis of Vzz. These counts move charge from anions to cations, so they compare only between sites with like neighbours, and to about 0.03 electron. A positive imbalance makes Vzz more positive, but uneven p orbitals, which aren't counted, often outweigh it.", "At Ti and Mn, a coarser mesh of k-points may change the gradient by up to a quarter, or by 0.04 × 10²¹ V/m² where it is small.", "The remaining notes are on the crystal's structure and ground state.", "Another structure of this formula, one built by analogy with a form of TiTaMn₂, in space group Fm-3m, lies 14 meV per atom below the crystal."]}, "run_times": {"this_property": ["r²SCAN single point with electric field gradients, 2 runs (4 atoms, spin-polarised): 25 s (7,056 k-points) and 77 s (17,576 k-points) on 16 vCPUs (Intel Xeon).", "r²SCAN single point (4 atoms, 3,872 k-points, spin-polarised): 84 s on 4 vCPUs (Intel Xeon).", "Together these used 33 vCPU-minutes."]}}